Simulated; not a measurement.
{"material": "amorphous Ta₅₄Zr₃₃Bi₁₃ oxide", "family": "optical oxide films and glasses", "design": {"base": "Ta", "second": "Zr", "second_percent": 33, "third": "Bi", "third_percent": 13, "fourth": null, "fourth_percent": 0}, "nominal_atomic_percent": {"Bi": 4.06, "O": 68.8, "Ta": 16.85, "Zr": 10.3}, "method": "One cell of this glass, which learned potentials quenched from the melt and DFT then relaxed. One cell's values scatter about the glass's. Springs kept the hot anions from pairing. So fast a quench leaves more disorder than a real glass has, and the composition may really crystallise or unmix. VASP then calculated the cells in r²SCAN+rVV10 at one k-point, without spin. A cell counts as relaxed if no force is over 0.15 eV/Å. A learned potential proposes how the ions follow a strain or a field, and directions in which it slides are pinned. That can leave one cell's modulus a fifth too high. The moduli are Voigt's averages, an upper bound. Neighbours are counted within 1.32 times the cation's usual distance to its three nearest anions, and their means are over the cations. The mean bond length averages each kind of bond's median. The formation energy is from the elements' crystals and molecules, whose runs had their own cutoff and k-meshes, with no correction. The electrons' responses are plain r²SCAN's. The spectrum is of independent electrons on a finer mesh, with the empty bands raised by HSE06's shift. Tauc's line is fitted where α is 30,000 to 200,000 per cm, and no gap is given where it ends well below the cells' lowest transitions. The index is at 633 nm, from ε∞ in a finite field, with that spectrum's dispersion.", "check_against_measurements": {"summary": "Against measurements on dense films and bulk glasses of oxides and oxynitrides, this method's mean error, and its root-mean-square error in a change, were: density 1% low and 5% (45 cases); Young's modulus 18% low and 21% (29 cases); index 1% high and 3% (34 cases); dielectric constant κ 3% low and 37% (76 cases); Tauc gap 13% low and 23% (31 cases, and 1 with no value). Over amorphous materials of all sorts, they were 1% high and 2% for 50 bond lengths, and 1% high and 13% for 53 coordination numbers. No formation energy or thermal conductivity was compared.", "properties": {"density": {"bar": "met", "least_change_taken_as_resolved": "12%"}, "Young's modulus": {"bar": "missed, with an error in a change of 21% (23% among films), against a bar of 11% and 64% for predicting no change", "least_change_taken_as_resolved": "26%"}, "refractive index": {"bar": "missed, with an error in a change of 4.1% among films, against a bar of 3.5% and 19% for predicting no change", "least_change_taken_as_resolved": "7%"}, "dielectric constant κ": {"bar": "missed, with an error in a change of 37% (45% among films), against a bar of 15% and 90% for predicting no change", "least_change_taken_as_resolved": "57%"}, "Tauc gap": {"bar": "missed, with an error in a change of 23%, against a bar of 9% and 39% for predicting no change", "least_change_taken_as_resolved": "26%"}, "mean bond length": {"bar": "missed, with an error in a change of 2.7% among films, against a bar of 2% and 22% for predicting no change", "least_change_taken_as_resolved": "4%"}, "mean coordination number": {"bar": "missed, with an error in a change of 13% (15% among films), against a bar of 10% and 69% for predicting no change", "least_change_taken_as_resolved": "17%"}}}, "known_limit": "In the comparison with measurements, five of nine films with much La or Zr had a calculated κ of 1.6 to 1.8 times the measured one, though two of LaLuO₃ had a third too little. So a rise in κ that comes from adding either may not be real.", "atoms_in_the_cell": {"Bi": 4, "O": 66, "Ta": 16, "Zr": 10}, "density_g_per_cm3": 7.178, "youngs_modulus_gpa": 103.202, "mean_coordination": 5.833, "mean_bond_length_angstrom": 2.078, "formation_energy_ev_per_atom": -3.06, "static_dielectric_constant": 20.602, "refractive_index": 2.162, "tauc_gap_ev": 4.689, "bulk_modulus_gpa": 91.058, "shear_modulus_gpa": 39.357, "electronic_dielectric_constant": 4.482, "hse06_gap_between_levels_at_gamma_ev": 4.407, "failures": [], "structure_from_the_learned_potential": {"cubic_cell_side_angstrom": 10.994, "positions_angstrom": {"Bi": [[2.959, 3.66, 6.988], [7.583, 8.038, 5.072], [7.528, 0.715, 4.952], [10.098, 3.882, 6.594]], "O": [[8.828, 5.302, 0.935], [6.374, 1.34, 7.095], [9.905, 4.132, 9.745], [4.566, 8.815, 7.332], [5.529, 7.434, 9.28], [9.875, 8.795, 5.194], [9.243, 0.229, 9.734], [9.373, 8.549, 8.914], [5.541, 5.393, 2.852], [7.227, 7.754, 7.218], [0.389, 6.835, 4.825], [3.771, 6.826, 1.237], [0.734, 10.416, 5.11], [1.946, 1.374, 3.778], [8.122, 3.134, 6.006], [0.188, 2.32, 5.6], [7.871, 6.172, 9.522], [3.874, 5.324, 10.34], [10.01, 2.14, 7.921], [5.021, 3.345, 8.379], [2.742, 2.787, 9.642], [1.032, 9.836, 2.385], [9.937, 0.929, 3.868], [7.859, 5.691, 4.515], [0.619, 6.038, 2.121], [0.482, 9.738, 7.619], [1.607, 1.16, 7.836], [1.535, 9.954, 10.486], [10.582, 4.137, 3.869], [4.117, 0.189, 8.67], [8.382, 2.236, 0.369], [1.711, 4.519, 5.538], [3.936, 0.062, 5.784], [6.473, 10.009, 5.7], [7.453, 3.121, 2.892], [3.267, 8.774, 2.957], [5.569, 3.659, 5.371], [2.881, 5.894, 3.389], [1.096, 4.112, 8.007], [8.147, 9.982, 3.619], [6.353, 4.033, 0.041], [3.956, 9.116, 0.244], [9.455, 10.534, 1.427], [0.421, 1.643, 10.296], [2.409, 7.565, 9.514], [1.882, 3.572, 2.77], [3.669, 5.6, 7.257], [2.373, 8.535, 5.541], [7.66, 3.14, 8.753], [1.222, 4.692, 10.948], [6.252, 8.319, 2.574], [10.721, 7.402, 10.85], [5.161, 1.8, 10.862], [6.737, 0.104, 1.552], [6.93, 10.141, 8.533], [3.666, 0.049, 2.676], [6.527, 5.302, 7.296], [5.327, 7.181, 5.097], [9.26, 8.086, 2.308], [10.826, 2.039, 1.742], [3.609, 3.46, 1.041], [4.951, 2.244, 2.818], [2.639, 0.9, 0.759], [8.921, 0.25, 6.572], [0.493, 7.231, 7.57], [7.492, 8.671, 0.019]], "Ta": [[0.663, 3.465, 9.698], [2.649, 9.962, 1.349], [4.542, 3.465, 10.194], [1.157, 5.374, 4.047], [6.66, 4.441, 3.952], [3.198, 1.987, 2.328], [5.158, 10.534, 7.188], [7.581, 8.352, 9.019], [9.822, 1.047, 0.356], [0.228, 2.358, 3.554], [6.53, 3.498, 7.072], [4.0, 7.351, 10.363], [7.531, 9.415, 1.743], [10.031, 6.667, 1.343], [8.073, 4.547, 10.241], [0.592, 8.369, 6.09]], "Zr": [[2.6, 5.15, 1.323], [10.244, 9.965, 3.482], [2.429, 0.666, 9.551], [6.511, 2.099, 1.351], [4.565, 7.215, 3.218], [0.03, 0.634, 6.794], [5.142, 6.852, 7.116], [8.159, 1.054, 8.285], [2.714, 10.26, 4.453], [0.497, 8.428, 9.222]]}}, "structure_relaxed_by_dft": {"cubic_cell_side_angstrom": 10.965, "positions_angstrom": {"Bi": [[2.982, 3.545, 6.984], [7.547, 7.99, 5.047], [7.532, 0.698, 4.922], [9.999, 3.893, 6.556]], "O": [[8.82, 5.211, 0.919], [6.361, 1.329, 7.087], [9.876, 4.201, 9.602], [4.514, 8.786, 7.325], [5.523, 7.417, 9.242], [9.961, 8.635, 5.101], [9.312, 0.168, 9.654], [9.335, 8.511, 8.906], [5.543, 5.385, 2.809], [7.2, 7.716, 7.199], [0.504, 6.588, 5.139], [3.764, 6.857, 1.23], [0.735, 10.401, 5.127], [1.933, 1.403, 3.771], [8.051, 3.09, 5.934], [0.086, 2.292, 5.579], [7.829, 6.191, 9.51], [3.855, 5.348, 10.304], [9.956, 2.146, 7.909], [5.016, 3.318, 8.382], [2.719, 2.845, 9.601], [1.063, 9.825, 2.398], [9.891, 0.904, 3.866], [7.812, 5.629, 4.515], [0.613, 6.038, 2.203], [0.499, 9.724, 7.611], [1.589, 1.215, 7.834], [1.526, 9.987, 10.486], [10.537, 4.143, 3.888], [4.103, 0.235, 8.643], [8.338, 2.182, 0.253], [1.936, 4.117, 5.249], [3.916, 0.091, 5.793], [6.44, 9.968, 5.69], [7.481, 3.106, 2.861], [3.317, 8.811, 2.936], [5.496, 3.641, 5.355], [2.888, 5.899, 3.355], [1.069, 4.115, 7.871], [8.161, 9.924, 3.639], [6.336, 4.023, 0.023], [3.985, 9.162, 0.22], [9.439, 10.478, 1.417], [0.415, 1.712, 10.276], [2.39, 7.596, 9.537], [1.807, 3.561, 2.652], [3.623, 5.556, 7.179], [2.386, 8.507, 5.467], [7.641, 3.148, 8.7], [1.163, 4.741, 10.883], [6.255, 8.289, 2.598], [10.695, 7.377, 10.874], [5.081, 1.805, 10.901], [6.751, 0.112, 1.598], [6.879, 10.116, 8.524], [3.689, 0.117, 2.677], [6.491, 5.276, 7.29], [5.328, 7.156, 5.089], [9.196, 8.027, 2.299], [10.7, 2.036, 1.753], [3.602, 3.525, 1.048], [4.962, 2.334, 2.832], [2.603, 0.954, 0.78], [8.89, 0.207, 6.579], [0.529, 7.238, 7.652], [7.442, 8.656, 0.019]], "Ta": [[0.664, 3.507, 9.6], [2.68, 9.984, 1.355], [4.534, 3.506, 10.198], [1.207, 5.297, 4.075], [6.614, 4.39, 3.926], [3.2, 2.045, 2.329], [5.152, 10.496, 7.189], [7.537, 8.312, 8.994], [9.807, 1.024, 0.33], [0.214, 2.365, 3.553], [6.479, 3.468, 7.039], [3.998, 7.391, 10.344], [7.536, 9.374, 1.747], [9.992, 6.601, 1.369], [8.061, 4.543, 10.177], [0.636, 8.34, 6.117]], "Zr": [[2.549, 5.195, 1.292], [10.25, 9.932, 3.471], [2.425, 0.711, 9.547], [6.503, 2.088, 1.35], [4.553, 7.199, 3.21], [0.014, 0.634, 6.797], [5.097, 6.813, 7.098], [8.139, 1.042, 8.297], [2.714, 10.28, 4.441], [0.464, 8.437, 9.252]]}}, "run_times": ["melt and quench on the learned potential PET-MAD-S 1.6 (with VASP's single points, to correct its pressure), 6 runs (96 to 103 atoms): 3,167 to 8,136 s each on 4 vCPUs (AMD EPYC, Intel Xeon).", "r²SCAN+rVV10 relaxation in VASP, 6 runs (96 to 103 atoms): 500 to 2,788 s each on 16 vCPUs (AMD EPYC, Intel Xeon).", "r²SCAN response to a field in VASP, 4 runs (96 to 103 atoms): 1,468 to 2,525 s each on 16 vCPUs (AMD EPYC).", "r²SCAN response to a field in VASP (again, by damped steps, as the Born charges had missed their sum rule), 3 runs (96 atoms): 2,017 to 5,275 s each on 16 vCPUs (AMD EPYC, Intel Xeon).", "r²SCAN+rVV10 force constants in VASP, 4 runs (96 to 103 atoms): 464 to 746 s each on 16 vCPUs (AMD EPYC, Intel Xeon).", "r²SCAN+rVV10 elastic constants in VASP, 6 runs (96 to 103 atoms): 983 to 1,824 s each on 16 vCPUs (AMD EPYC, Intel Xeon).", "HSE06 levels in VASP, 4 runs (96 to 103 atoms): 236 to 358 s each on 16 vCPUs (AMD EPYC, Intel Xeon).", "r²SCAN optical spectrum in VASP, 4 runs (96 to 103 atoms): 523 to 936 s each on 16 vCPUs (AMD EPYC)."]}